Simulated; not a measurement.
{"formula": "HfCu2Ga2", "space_group": "I4/mmm", "property": "orbital make-up of the electronic states", "method": {"name": "r²SCAN, with Löwdin's projections of the states", "program": "our DFT code", "known_error": "In our tests on 61 crystals, our DFT code and VASP agreed within 0.05 eV on a centre and 1 point on a share nine times in ten, but another choice of orbitals often changes a share by 10 to 60% of itself, and typically moves a centre by 0.1 eV, or by 0.3 for an early metal's d and 0.7 for a metal's p."}, "notes": ["Our DFT code projects the states on free atoms' orbitals, made orthogonal by Löwdin's method, and our own script averages over energy, so counts and shares are approximate.", "A shell's centre is the mean energy of the middle 80% of its filled states, over all its element's atoms, and its marks are the means around their 10% and 90% points. Its count includes its share of the bonds, so a formally empty shell has one too.", "Energies are from the Fermi level, and states are counted down to −12 eV, or −17 for Hf 5d, Ga 4s and Ga 4p. A shell may have gaps between its marks, so its centre is a mean and needn't be a level. Weight in a distant band can pull a mark far out, and the centre too.", "Densities of states are of both spins, and are converged to about 5%, except beside narrow peaks and in dips. Those at the Fermi level are averaged over about 0.1 eV, so beside a steep edge they take in its tail.", "The rest of the states lies in shells that aren't named, such as most elements' outer s, or in no orbital, as between the atoms. Most metals' empty p shells aren't projected on, so their neighbours' counts and shares take in part of that weight.", "These states are calculated without spin–orbit coupling, which would split Hf 5d."], "structure": {"cell": {"a": 3.823, "c": 10.349}, "sites": [["Hf", "2a", 0, 0, 0], ["Cu", "4d", 0, 0.5, 0.25], ["Ga", "4e", 0, 0, 0.3867]], "relaxed_in": "r²SCAN", "starting_structure": "a calculated one from the Alexandria database"}, "values": {"filled_shells": {"Hf 5d": {"electrons_per_atom": 3.0, "centre_eV": -2.13, "lower_mark_eV": -6.7, "upper_mark_eV": -0.3}, "Cu 3d": {"electrons_per_atom": 9.7, "centre_eV": -3.42, "lower_mark_eV": -4.4, "upper_mark_eV": -2.3}, "Ga 4s": {"electrons_per_atom": 1.1, "centre_eV": -7.34, "lower_mark_eV": -9.7, "upper_mark_eV": -2.4}, "Ga 4p": {"electrons_per_atom": 2.7, "centre_eV": -3.31, "lower_mark_eV": -7.2, "upper_mark_eV": -0.6}}, "states_at_the_fermi_level_per_eV_per_atom": 0.34, "mean_states_per_eV_per_atom_in_ranges_from_the_fermi_level": {"−1.5 to 0 eV": 0.55, "−0.3 to 0 eV": 0.41, "0 to 0.3 eV": 0.33, "0 to 1.5 eV": 0.25}, "shares_at_the_fermi_level_percent": {"Hf 5d": 48, "Ga 4p": 28, "Cu 3d": 13, "Ga 4s": 4, "the rest": 7}, "states_at_the_fermi_level_per_eV_per_atom_of_its_element": {"Hf 5d": 0.82, "Cu 3d": 0.11, "Ga 4s": 0.034, "Ga 4p": 0.24}}, "ground_state": {"method": "r²SCAN", "program": "our DFT code", "energy_above_hull_meV_per_atom": 82, "magnetic_order": "none"}, "notes_on_the_results": {"notes": ["Within 1.5 eV of the Fermi level the density of states, per eV and atom and averaged over about 0.1 eV, is highest (0.67) at −0.55 eV. Within 1.5 eV of the Fermi level it is lowest (0.14) at the upper end of that range."]}, "run_times": {"this_property": ["Our DFT code, r²SCAN single point with density of states (5 atoms, 10×10×10 k-mesh, 18×18×18 k-mesh for the density of states): 43 s on 4 vCPUs (Intel Xeon)."]}}